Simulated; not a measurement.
{"formula": "Ca2NbMoO6", "space_group": "C2/m", "property": "magnetic ordering temperature, exchange couplings and magnons", "method": {"name": "r²SCAN linear response, with a classical Monte Carlo", "program": "The DFT code and UppASD 6.0.2", "known_error": "On insulators it came within a fifth of the measured ordering temperature for 10 of 16 in our first test, but within a quarter for only 3 of 11 in a second, where it gave 0.5 to 5 times the measured one."}, "notes": ["These values belong to the calculated collinear order, which may well not be the real one, and another order would have others.", "The spins are turned slightly, with all the electrons free to relax, and the energy is mapped on E = −Σ J e·e over pairs of unit vectors, so a positive J favours parallel spins.", "The response is on a k-mesh of 108 points, with 212 empty bands and a smearing of 0.05 eV.", "The response leaves out the U with which the crystal was relaxed.", "The model leaves out anisotropy, which can hold a collinear order against a small gain.", "The Curie–Weiss temperature is much rougher than an ordering temperature, and can have the wrong sign where couplings compete.", "A coupling's neighbours are the number of such pairs that an atom of its first site has, on average.", "With the same couplings, quantum spins S would have mean-field and Curie–Weiss temperatures (S + 1)/S times as large as these classical ones.", "The remaining notes are on the crystal's structure and ground state.", "A non-collinear magnetic order, of which none was calculated, may be lower.", "The gap in r²SCAN+U may be too narrow, but a U on Mo or W can also open a gap in a crystal that is really a metal.", "r²SCAN+U can choose the wrong magnetic order, or give one to a crystal that really has none."], "caution": "Some of these results are doubtful; see the notes after them.", "values": {"neel_temperature_K": null, "mean_field_temperature_K": null, "curie_weiss_temperature_K": -325, "model_keeps_the_order": false, "magnon_bandwidth_meV": null, "mean_spins_with_what_they_induce_μB": {"Mo": 2.87}, "chief_couplings": [{"pair": "Mo–Mo", "distance_Å": 5.57, "neighbours": 2, "spins": "parallel", "J_meV": -5.7}, {"pair": "Mo–Mo", "distance_Å": 5.57, "neighbours": 2, "spins": "opposed", "J_meV": -3.7}, {"pair": "Mo–Mo", "distance_Å": 5.61, "neighbours": 8, "spins": "75% opposed", "J_meV": {"from": -9.9, "to": -5.4}}, {"pair": "Mo–Mo", "distance_Å": 7.87, "neighbours": 2, "spins": "parallel", "J_meV": -0.7}, {"pair": "Mo–Mo", "distance_Å": 7.93, "neighbours": 2, "spins": "parallel", "J_meV": -1.3}, {"pair": "Mo–Mo", "distance_Å": 7.93, "neighbours": 2, "spins": "parallel", "J_meV": -0.8}]}, "structure": {"cell": {"a": 9.619, "b": 5.617, "c": 5.599, "beta": 125.11}, "sites": [["Ca", "4i", 0.2505, 0, 0.772], ["Nb", "2a", 0, 0, 0], ["Mo", "2d", 0, 0.5, 0.5], ["O", "4i", 0.2403, 0, 0.3474], ["O", "8j", 0.0598, 0.2451, 0.8186]], "relaxed_in": "r²SCAN+U (U = 2.7 eV on Mo)", "starting_structure": "a calculated one from the Alexandria database"}, "ground_state": {"method": "r²SCAN+U", "program": "dft", "energy_above_hull_meV_per_atom": 0, "magnetic_order": "antiferromagnetic"}, "notes_on_the_results": {"notes": ["In this calculation it is an insulator.", "All of one atom's couplings add up to: Mo +18.3 meV. In such a sum each counts as positive where it favours this order. The model fades them out between 7 and 14 Å, and each sum is of the faded ones, though the chief couplings are given whole. Pairs that the crystal's symmetry relates have different couplings in this order, which no Heisenberg model on a rigid lattice would give. The couplings are therefore averaged, and then add up to: Mo +27.5 meV. In the model, parallel spins lie 56 meV per spin above this order, with the structure held.", "Cooled in UppASD, the model ends in a spiral or canted state, 1.2 meV per spin below this order. That gain is 7.8% of the cooled state's energy. In that state the Mo–Mo pairs at 5.61 Å that are parallel in this order have a mean cosine of −0.14, and the Mo–Mo pairs at 5.61 Å that are opposed in this order have a mean cosine of −0.70. That is for the averaged couplings. With those that were calculated, a small turn lowers this order's energy markedly, so a canted state or another order may lie lower.", "In a classical Monte Carlo (UppASD) the cooled state orders at 53 K, against 114 K in mean field. Since that state isn't the collinear order that was calculated, neither of its temperatures is given as a value. Couplings from small turns may not hold so far from the calculated order, so they suggest only that turning some spins would lower it."]}, "run_times": {"this_property": ["r²SCAN single point (20 atoms, 64 k-points, spin-polarised, light settings): 9 s on 16 vCPUs (AMD EPYC).", "r²SCAN single point with exchange couplings (20 atoms, 108 k-points, spin-polarised): 7.0 min on 16 vCPUs (AMD EPYC).", "UppASD, classical Heisenberg Monte Carlo temperature scan with the model's ground state (2 spins and 86 couplings per cell, supercells of some thousands of spins): 1.8 min on 16 vCPUs (Intel Xeon).", "Together these used 2.4 vCPU-hours."]}}